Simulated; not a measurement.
{"formula": "Mg12AgIn3", "space_group": "P4/mmm", "property": "plasma frequency and Fermi velocity", "method": {"name": "r²SCAN", "program": "The DFT code and BoltzTraP2 26.3.1", "known_error": "In our tests on 28 metals, its plasma frequencies missed the measured ones by 13% in the median and were mostly too high, most of all in the magnets Fe and FeSn, at 1.7 and 2.6 times the measured."}, "notes": ["BoltzTraP2 interpolated the bands from 7200 irreducible k-points. The sums over the Fermi surface are at 300 K, without spin–orbit coupling. The plasma frequency is Drude's, unscreened. All electrons are taken to have one mean free path λ, which isn't calculated. Correlations that make electrons heavier are left out."], "values": {"plasma_frequency_eV": 6.39, "rms_fermi_velocity_1e5_m_per_s": 9.71, "resistivity_times_mean_free_path_1e-16_ohm_m2": 12.2, "lowest_plasma_frequency_eV": 5.51, "highest_plasma_frequency_eV": 6.79, "resistivity_times_mean_free_path_along_best_axis_1e-16_ohm_m2": 11.0, "resistivity_times_mean_free_path_along_worst_axis_1e-16_ohm_m2": 15.8}, "structure": {"cell": {"a": 4.43, "c": 17.618}, "sites": [["Mg", "1a", 0, 0, 0], ["Mg", "1b", 0, 0, 0.5], ["Mg", "2g", 0, 0, 0.245], ["Mg", "4i", 0, 0.5, 0.1175], ["Mg", "4i", 0, 0.5, 0.3726], ["Ag", "1c", 0.5, 0.5, 0], ["In", "1d", 0.5, 0.5, 0.5], ["In", "2h", 0.5, 0.5, 0.2447]], "relaxed_in": "r²SCAN", "starting_structure": "a calculated one from the Alexandria database"}, "ground_state": {"method": "r²SCAN", "program": "dft", "energy_above_hull_meV_per_atom": 16, "magnetic_order": "none"}, "notes_on_the_results": {"notes": ["The plasma frequency is 6.79 eV in the ab plane and 5.51 along c, with a root mean square of 6.39. On their own k-mesh, these sums have 0.36 states per eV and atom at the Fermi level.", "The resistivity times λ is 11.0 × 10⁻¹⁶ Ω m² in the ab plane and 15.8 along c, with a harmonic mean of 12.2."]}, "run_times": {"this_property": ["r²SCAN single point with band energies, 19 runs (16 atoms, 243 k-points): from 11 s (bands at 40 k-points) to 76 s (bands at 1,200 k-points) on 16 vCPUs (AMD EPYC), summing to 12 min.", "BoltzTraP2, band interpolation and Boltzmann transport, 6 runs (16 atoms): from 7 s (13 bands, 40 irreducible k-points) to 79 s (13 bands, 2,673 irreducible k-points) on 4 vCPUs (AMD EPYC), summing to 2.5 min.", "BoltzTraP2, band interpolation and Boltzmann transport (16 atoms, 14 bands, 7,200 irreducible k-points): 5.4 min on 32 vCPUs (AMD EPYC).", "Together these used 6.3 vCPU-hours."]}}